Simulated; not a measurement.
{"formula": "Cs3CaF7", "space_group": "Cm", "property": "effective masses", "method": {"name": "r²SCAN without spin–orbit coupling or phonons, as the bare bands' conductivity masses, averaged over each edge's carriers at 300 K", "program": "The DFT code and BoltzTraP2 26.3.1"}, "notes": ["A carrier's mass is the harmonic mean over directions.", "The distance to the next band is the least at one k-point, among the states within 0.1 eV of the edge.", "The moments are held in their order, which a real crystal may have lost at 300 K. Another order, even of nearly the same energy, can halve or double a heavy mass.", "Values are capped at 50 mₑ. A heavier mass is only rough, and the interpolation's noise can make it far too light.", "The remaining notes are on the crystal's structure and ground state.", "Where the moments lie on non-metals, the gap in r²SCAN can be far narrower than a hybrid functional's.", "r²SCAN can choose the wrong magnetic order, or give one to a crystal that really has none."], "caution": "Some of these results are doubtful; see the notes after them.", "values": {"electron_mass_mₑ": 23, "electron_masses_by_direction_mₑ": {"at 4° from the normal to the ab plane": 7.9, "at 4° from a": "over 50", "along b": "over 50"}, "electron_density_of_states_mass_mₑ": 19, "effective_density_of_conduction_states_at_300_K_per_cm3": 2.1e+21, "distance_to_the_next_conduction_band_of_its_spin_eV": 0.0, "hole_mass_mₑ": 31, "hole_masses_by_direction_mₑ": {"at 10° from the normal to the bc plane": 23, "along b": 29, "at 10° from c": "over 50"}, "hole_density_of_states_mass_mₑ": 25, "effective_density_of_valence_states_at_300_K_per_cm3": 3.1e+21, "distance_to_the_next_valence_band_of_its_spin_eV": 0.0}, "structure": {"cell": {"a": 9.47, "b": 10.126, "c": 6.974, "beta": 128.24}, "sites": [["Cs", "2a", 0, 0, 0], ["Cs", "4b", 0.0077, 0.2748, 0.5613], ["Ca", "2a", 0.5717, 0, 0.1361], ["F", "2a", 0.3953, 0, 0.244], ["F", "2a", 0.6525, 0, 0.9007], ["F", "2a", 0.8408, 0, 0.4932], ["F", "4b", 0.1099, 0.2709, 0.2124], ["F", "4b", 0.3911, 0.188, 0.8853]], "relaxed_in": "r²SCAN", "starting_structure": "a calculated one from the Alexandria database"}, "ground_state": {"method": "r²SCAN", "program": "dft", "energy_above_hull_meV_per_atom": 91, "magnetic_order": "antiferromagnetic", "kind_of_order_is_decided_in_this_method": false}, "notes_on_the_results": {"notes": ["Electrons: 7.87 mₑ at 4° from the normal to the ab plane, 760 at 4° from a and over 1300 along b, with a harmonic mean of 23.2. Their density-of-states mass, with all bands and valleys, is 19.2 mₑ. At the edge's own wavevector, the next band of its spin lies 0.10 eV higher. Among the states within 0.1 eV of the edge, that vertical distance falls to zero.", "Holes: 22.6 mₑ at 10° from the normal to the bc plane, 29.2 along b and 52 at 10° from c, with a harmonic mean of 30.7. Their density-of-states mass, with all bands and valleys, is 24.8 mₑ. At the edge's own wavevector, the next band of its spin lies 0.04 eV lower. Among the states within 0.1 eV of the edge, that vertical distance falls to zero.", "The gap of these bands, 1.14 eV, is well under HSE06's, 2.87, so their edges may be other states than the real ones, or have other shapes.", "The magnetic cell is twice as large as the crystal's primitive cell. That folds the bands, so the next band can be the same one, brought from another wavevector.", "A check of the slopes at some points suggests that the interpolation makes the holes about 13% too heavy.", "The remaining notes are on the crystal's structure and ground state.", "The magnetic order is undecided, since the lowest states are too close to rank with confidence.", "The gap depends on the order: in r²SCAN and on the same k-points, another state, with a net moment of 2.0 μB per formula unit, has a gap that is 0.17 eV narrower."], "on_the_method": {"known_error": "We have no test on magnets or on bands as narrow as its electrons' and holes', whose masses depend strongly on the functional, and whose real carriers often hop as small polarons."}}, "run_times": {"this_property": ["r²SCAN single point with band energies, 6 runs (22 atoms, 80 k-points, spin-polarised): from 17 s (bands at 1 k-point) to 6.1 min (bands at 320 k-points) on 16 vCPUs, summing to 12 min.", "BoltzTraP2, band interpolation and Boltzmann transport (22 atoms, 32 bands, 213 irreducible k-points): 7 s on 4 vCPUs (Intel Xeon).", "Together these used 3.2 vCPU-hours."]}}